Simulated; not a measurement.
{"formula": "Li2Pt", "space_group": "P6/mmm", "property": "optical response and colour of a metal", "method": {"name": "r²SCAN", "program": "dft", "known_error": "In our tests on 21 metals, its reflectance near 633 nm missed the measured one by 4 percentage points in the median, but by 19 to 28 in copper, TiN and AuAl₂, and in an earlier test by 38 in VN."}, "notes": ["The spectrum is that of independent particles, without local fields or spin–orbit coupling. The free electrons' damping isn't calculated, but taken as 0.1 eV. The transitions between bands are smeared by 0.1 eV, and their lifetimes, which would smooth peaks and dips, are left out.", "The lowest plasmon is taken as the first energy at which ε₁ rises through zero with an ε₂ under 2, or under 5 if that zero is sharp. The strongest peak of energy loss can lie far higher."], "structure": {"cell": {"a": 4.165, "c": 2.66}, "sites": [["Li", "2c", "1/3", "2/3", 0], ["Pt", "1b", 0, 0, 0.5]], "relaxed_in": "r²SCAN", "starting_structure": "a measured one from the Crystallography Open Database"}, "values": {"unscreened_plasma_energy_of_free_electrons_eV": 5.97, "least_unscreened_plasma_energy_over_polarisations_eV": 3.94, "polarisation_of_plasmon_and_onset": "along c", "lowest_plasmon_eV": 7.78, "interband_onset_eV": 0.7, "reflectance_percent": {"450 nm": 59, "550 nm": 58, "633 nm": 52, "650 nm": 50}, "permittivity_at_633_nm": {"ε1": 5.1, "ε2": 8.6}, "dip_in_reflectance": {"wavelength_nm": 700, "reflectance_percent": 48}, "interband_ε2": {"0.5 eV": 2.8, "0.75 eV": 3.8, "1 eV": 7.3, "1.25 eV": 9.2, "1.5 eV": 12, "2 eV": 9.4, "3 eV": 13, "5 eV": 3.5}, "colour_CIELAB": {"L*": 80, "a*": -2, "b*": -1, "C*": 2}, "sunlight_absorbed_by_an_opaque_piece_percent": 43, "daylight_through_a_10_nm_film_percent": 23, "width_of_hyperbolic_range_eV": 0.43, "absorption_of_a_small_sphere_in_water_um2_per_um3": {"400 to 700 nm": 13, "700 to 1350 nm": 6.0}, "mean_interband_ε2_from_800_to_2500_nm": 7.2}, "ground_state": {"method": "r²SCAN", "program": "dft", "energy_above_hull_meV_per_atom": 0, "magnetic_order": "none"}, "notes_on_the_results": {"notes": ["A reflectance is a flat surface's at normal incidence, and the colour is that of its mirror reflection in daylight. They and ε are means over polarisations. The film is free-standing, and the sunlight is AM1.5G. The sphere is far smaller than the wavelength, and a value for a range is a mean over photon energy. The dip is the lowest clear local minimum from 390 to 750 nm, and its place is only rough.", "The crystal is so anisotropic that the film is calculated from the whole tensor of ε, and not from its mean. The film's value is the daylight that passes through flat grains which are much wider than the wavelength, averaged over all their orientations, for unpolarised light that falls face on. A single crystal 10 nm thick would pass 19 to 27%, depending on its orientation. A film whose grains are far smaller than its thickness would pass 24%, by Bruggeman's effective medium. We haven't tested either model of the grains against a measured film, and grains of a size between them can give a value outside both.", "The free electrons' plasma energy is 5.97 eV (3.9 across c and 8.7 along c). The plasmon is given for light polarised along c, where the crystal conducts best. With the transitions between bands, the lowest plasmon lies at 7.78 eV, where that polarisation's ε₁ rises through zero and ε₂, with the free electrons' part, is 1.3. By axis, the lowest plasmons are: 7.65 eV (a zero at 0.97 eV is too damped) across c and 7.78 eV along c.", "Up to 8 eV, the mean ε₂ of the transitions between bands has local peaks of 12 at 1.5 eV and 17 at 2.4 eV. For light polarised along c, the ε₂ of the transitions between bands first reaches 1 at 0.70 eV. A clear window, in which it stays under 1 just above the plasmon, is looked for only where the plasmon lies under 5 eV.", "At 633 nm, by axis, ε is 17 + 7.1i across c and −18 + 12i along c. Depending on the polarisation, it reflects 39% across c and 79% along c, a contrast of 40 points.", "Between 0.5 and 5 eV, a small sphere of it in water absorbs with its most prominent peak at 0.91 eV, where its cross-section for each volume is 9.3 μm² per μm³ and ε is −2.4 + 6.9i for the polarisation that absorbs most. By 5 eV that cross-section has risen further, to 173. The sphere's plasmon needs ε₁ near −3.5 and a small ε₂.", "From 1.69 eV to 2.12 eV the crystal is hyperbolic: ε₁ is negative for one polarisation and positive for another, and in both larger in size than ε₂. The loss matters least at 1.96 eV, where ε is 17 + 7.1i across c and −18 + 12i along c. Its lower end is set by the positive ε₁, and just beyond it ε is 7.6 + 7.9i across c. Its upper end is set by the positive ε₁, and just beyond it ε is 17 + 18i across c."]}, "run_times": {"this_property": ["r²SCAN single point with independent-particle optics (3 atoms, 1,936 k-points, 19 empty bands): 7.6 min on 4 vCPUs (AMD EPYC)."]}}